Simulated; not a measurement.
{"formula": "Mg2TeSe", "space_group": "R-3m", "property": "orbital make-up of the electronic states", "method": {"name": "r²SCAN, with Löwdin's projections of the states", "program": "our DFT code", "known_error": "In our tests on 61 crystals, our DFT code and VASP agreed within 0.05 eV on a centre and 1 point on a share nine times in ten, but another choice of orbitals often changes a share by 10 to 60% of itself, and typically moves a centre by 0.1 eV, or by 0.3 for an early metal's d and 0.7 for a metal's p."}, "notes": ["Our DFT code projects the states on free atoms' orbitals, made orthogonal by Löwdin's method, and our own script averages over energy, so counts and shares are approximate.", "A shell's centre is the mean energy of the middle 80% of its filled states, over all its element's atoms, and its marks are the means around their 10% and 90% points. Its count includes its share of the bonds, so a formally empty shell has one too.", "Energies are from the valence-band top, and states are counted down to −17 eV. A shell may have gaps between its marks, so its centre is a mean and needn't be a level. Weight in a distant band can pull a mark far out, and the centre too.", "The shares of the highest filled and the lowest empty state are means over any states that are degenerate with them. Those within 0.3 eV can differ, since a flatter band nearby can outweigh that state.", "These states are calculated without spin–orbit coupling, which would split Se 4p and Te 5p.", "The remaining notes are on the crystal's structure and ground state.", "With spin–orbit coupling a gap in r²SCAN is usually too narrow, so it needn't be nearer the real one than the gap without."], "caution": "Some of these results are doubtful; see the notes after them.", "values": {"filled_shells": {"Te 5s": {"electrons_per_atom": 1.9, "centre_eV": -10.8, "lower_mark_eV": -11.3, "upper_mark_eV": -9.0}, "Te 5p": {"electrons_per_atom": 5.4, "centre_eV": -2.31, "lower_mark_eV": -4.5, "upper_mark_eV": -0.7}, "Se 4p": {"electrons_per_atom": 5.4, "centre_eV": -3.03, "lower_mark_eV": -4.8, "upper_mark_eV": -1.5}}, "shares_within_0.3_eV_of_the_valence_band_top_percent": {"Te 5p": 94, "Se 4p": 3, "the rest": 3}, "shares_within_0.3_eV_of_the_conduction_band_bottom_percent": {"Te 5p": 2, "Te 5s": 2, "Se 4p": 1, "the rest": 94}, "shares_of_the_highest_filled_state_percent": {"Te 5p": 95, "Se 4p": 3, "the rest": 2}, "shares_of_the_lowest_empty_state_percent": {"Te 5s": 2, "the rest": 98}}, "structure": {"cell": {"a": 4.042, "c": 19.822}, "sites": [["Mg", "6c", 0, 0, 0.2445], ["Te", "3a", 0, 0, 0], ["Se", "3b", 0, 0, 0.5]], "relaxed_in": "r²SCAN", "starting_structure": "a calculated one from the Alexandria database"}, "ground_state": {"method": "r²SCAN", "program": "our DFT code", "energy_above_hull_meV_per_atom": 76, "magnetic_order": "none"}, "notes_on_the_results": {"notes": ["The rest of the states lies in shells that aren't named, such as most elements' outer s, or in no orbital, as between the atoms. At the conduction-band bottom it is so large that the named shells are a poor description. Most metals' empty p shells aren't projected on, so their neighbours' counts and shares take in part of that weight.", "The remaining notes are on the crystal's structure and ground state.", "Another structure of this formula, one from Alexandria in space group I-42d, lies 62 meV per atom below the crystal.", "Without spin–orbit coupling, a narrow gap in r²SCAN of a compound of Sb, Te, Hg or Tl can be too wide as well as too narrow."]}, "run_times": {"this_property": ["Our DFT code, r²SCAN single point with density of states (4 atoms, 7×7×7 k-mesh, 16×16×16 k-mesh for the density of states): 22 s on 4 vCPUs (AMD EPYC)."]}}